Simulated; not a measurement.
{"film": "amorphous In–Ga–Zn oxide (In:Ga:Zn = 4:1:1)", "defect": "two H in an oxygen vacancy", "method": "Plane-wave PAW DFT in our DFT code, at the one k-point (¼, ¼, ¼) and at the film's own fixed lattice. r²SCAN found the structures, with the middle of a smooth cutoff at 330 eV in the searches and then at 540 eV. HSE06, DD-PBE0 and HISS are single points at those structures, at 510 eV. DD-PBE0 has 1/ε∞ = 0.257 of exact exchange, by the film's calculated ε∞, and HISS is a double range-separated hybrid. An even number of electrons was relaxed without spin, and then tested for a lower magnetic state in r²SCAN, but in the hybrids only at saddles with a narrow gap. \"HSE06, relaxed\" is no single point, but has each structure converged again in HSE06. At each charge DFT relaxed starting structures about the site, and for a full shell that stayed there a learned potential proposed more. The lowest form at the site was taken, which needn't be the lowest in the cell. Where hops were searched, it then settled, step by step, into any lower minimum that it reaches with its electrons kept, either over less than 0.2 eV or, if that minimum is no hop away, by a way no higher than its lowest hop. Values are for the settled form unless they say otherwise. At charge 0 only forms with both H on metals were searched, and others may lie lower. At +2, which was searched less widely, the pair is H₂, or one H on metal with a hydroxyl near it. A formation energy has the Fermi level at the conduction edge, counts O from ½O₂ and H from ½H₂ at rest, and has Kumagai and Oba's correction for a charge's images. A level (q/q′) is the Fermi level at which those charges tie. Levels are counted from the same method's conduction edge in the perfect cell, with its atoms at rest, so a negative one is in the gap and a positive one in the band. A hop moves an O or H by over 1.5 Å to another site, or changes what an H is bonded to. It keeps any trapped electrons at every minimum and saddle on its way, and in r²SCAN has a barrier back of at least 0.15 eV. Its barrier is r²SCAN's highest saddle over the start, with no zero-point energy or correction for images. Where it has several, those within 0.1 eV of that one were tested too, and some lower ones, as where its prefactor is large. Its rate adds the waiting time over any of them that lengthens the wait by a quarter or more in some method. An untested one may still be the slowest. A rate is along that one way, and counts no time in any minimum but the start. A hop's end may fall further. A single hop may be undone, so these aren't the activation energies of diffusion. Rates are from harmonic transition-state theory with quantum modes and no thermal expansion, times Skodje and Truhlar's tunnelling factor for a parabolic barrier. A prefactor is one saddle's rate divided by exp(−barrier/kT), so it includes the zero-point energy, which the barrier leaves out. Every method's rate has r²SCAN's prefactor, in which any other mode within 15 cm⁻¹ of zero counts as 15. A site that has no such form, as one that traps nothing, has no value. A hop is a site's lowest of its sort in r²SCAN, even where the defect would sooner ionise. A site has no value where none of that sort was converged, and may have none where its search suggests a lower one, so those that have one needn't be typical. Nor has it one in a method in which the hop is shallow, with a filled level at its start or a counted saddle over the conduction edge or within 0.3 eV of it. Two sites of a cell that give the same values, as where they lead to one form, count once. Each quantity is over the sites that have it in all the methods shown, and a method that lacks over a fifth of its sites isn't shown. Sites are grouped by the metals about the vacant site, the hydroxyl's O or the hydride, and for a level about the O that was taken out.", "film's_making": "The film is modelled by 7 cubic, periodic and stoichiometric cells of 174 atoms, with no surface and no hydrogen of their own. A learned potential cooled each from a melt, at 10 K/ps from 1,900 to 700 K, at no pressure. 1 more of this film's cells was dropped for beginning to crystallise. r²SCAN relaxed the cells to zero pressure, though a cube keeps a shear stress of about 1 GPa, and aged them: it put a vacancy (neutral, and +2) or a proton at each O, or a hydride beside each metal atom, relaxed, undid that and relaxed again, and kept any form that was over 0.04 eV lower with no O–O or metal–metal bond. A wider search can still find lower ones. A sputtered or ALD film isn't made so, and its structure may differ.", "known_errors": {"levels": "At 34 sites r²SCAN's search was repeated with twice the effort and another seed. Of their 60 forms, 49 kept their energy within 0.05 eV. Seven came out lower, by up to 0.4 eV (about 30% of r²SCAN's gap), and four higher, by up to 0.75. Forms in five compositions were relaxed again in cells eight times as large, in r²SCAN at the lower cutoff and with no new search. Some bare vacancies then gave their electrons to the band, and fell by 0.4 to 1.5 eV (30% of r²SCAN's gap or more), so the small cell can hold forms that a film wouldn't. They were all three neutral ones whose filled level lay within 0.3 eV of the conduction edge, three of 13 from there to 0.7, and seven of nine at +1 within 0.6, but none of 13 deeper forms. With electrons kept at the defect, 39 levels moved by 0.05 eV (root mean square; 4% of that gap), and 81 formation energies by 0.06, but 20 others, in which more than five atoms move over 0.5 Å, by 0.18 (15%). At the same structures, 16 r²SCAN levels differed in VASP by 0.04 eV, and 40 formation energies by 0.07 (root mean squares; 3 and 5% of the gap). From each method's conduction edge, 29 levels lay on average 0.57 eV higher in r²SCAN than in the RPA with G₀W₀'s edge, and 0.40 higher in HSE06 (19 and 14% of G₀W₀'s gap). DD-PBE0's and HISS's differed from the RPA's by 2 and 5% of it (root mean squares), though their gaps are 17% wider.", "hops": "At 34 sites r²SCAN's search was repeated with twice the effort and another seed. Of their 50 lowest barriers, 37 stayed within 0.05 eV. The rest moved by a median of 24%, and three several-fold, mostly as the defect began in another form. At the full cutoff and with opposite finite differences, 12 hops' r²SCAN prefactors moved by 0.08 of a decade (root mean square; 20%), but the harmonic approximation itself wasn't tested. Converged again in cells eight times as large, in r²SCAN at the lower cutoff, 61 barriers moved by 0.10 eV (root mean square; 12% of their mean), and most where the defect rearranges the film widely. Nine more had saddles whose filled level lay over r²SCAN's conduction edge or within 0.3 eV of it, and at least four of those ionised. Even with their electrons kept at the defect, the nine fell by 25% on average (17% in HSE06 at those structures), and two by over 75%. At the same structures, 31 r²SCAN barriers differed in VASP by 0.05 eV (root mean square; 6%). Against the RPA at the same structures, 36 barriers of defects with H were on average 12% lower in r²SCAN, and 7 to 8% in HSE06 and DD-PBE0, while HISS's scattered by 12%. For 24 of bare vacancies, the root mean square difference was 5% in HSE06 and DD-PBE0, 10% in r²SCAN and 14% in HISS."}, "lab_check": {"levels": "We found no measured thermodynamic level or formation energy of this defect in an amorphous film, so those and their trends with composition are unchecked. HSE06's gap of amorphous InGaZnO₄ is 21% under measured ones, and DD-PBE0's and HISS's are 8 to 9% over.", "hops": "We found no measured barrier or rate that is known to be this defect's, so these values are unchecked. Models of films' anneals and transistors' drift that were built on like calculations have missed their tests against measurements."}, "density_g/cm³": 6.37, "sites": "7 in 7 cells, each chosen at random, apart from its cell's others", "mean_gap_eV": {"r²SCAN": 1.17, "HSE06": 2.21, "DD-PBE0": 2.96, "HISS": 3.11, "HSE06, relaxed": 2.28}, "sites_that_trap_no_further_electrons_in_r²SCAN,_which_alone_searched_them": 0, "other_sites_by_their_stable_charge_at_the_conduction_edge,_before_any_hop": {"r²SCAN": {"+2": 7}, "HSE06": {"+2": 7}, "DD-PBE0": {"+2": 7}, "HISS": {"+2": 7}, "HSE06, relaxed": {"+2": 6}}, "sites_whose_lowest_way_out_found_in_r²SCAN_is_to_ionise,_by_charge": {"0": 1}, "the level (+2/0) from the conduction edge, in eV": {"sites": 6, "mean": {"r²SCAN": 1.06, "HSE06": 0.92, "DD-PBE0": 0.59, "HISS": 0.54, "HSE06, relaxed": 0.87}, "standard_deviation": {"r²SCAN": 0.19, "HSE06": 0.23, "DD-PBE0": 0.23, "HISS": 0.28, "HSE06, relaxed": 0.23}, "least": {"r²SCAN": 0.7, "HSE06": 0.55, "DD-PBE0": 0.22, "HISS": 0.13, "HSE06, relaxed": 0.5}, "most": {"r²SCAN": 1.22, "HSE06": 1.18, "DD-PBE0": 0.85, "HISS": 0.93, "HSE06, relaxed": 1.13}}, "the level (+2/0) from the conduction edge once each charge has made the most downhill of its lowest few hops, if any, in eV": {"sites": 6, "mean": {"r²SCAN": 0.99, "HSE06": 0.88, "DD-PBE0": 0.56, "HISS": 0.56, "HSE06, relaxed": 0.83}, "standard_deviation": {"r²SCAN": 0.17, "HSE06": 0.2, "DD-PBE0": 0.2, "HISS": 0.26, "HSE06, relaxed": 0.2}, "least": {"r²SCAN": 0.7, "HSE06": 0.55, "DD-PBE0": 0.22, "HISS": 0.13, "HSE06, relaxed": 0.5}, "most": {"r²SCAN": 1.19, "HSE06": 1.11, "DD-PBE0": 0.78, "HISS": 0.83, "HSE06, relaxed": 1.08}}, "the formation energy at charge +2, in eV": {"sites": 6, "mean": {"r²SCAN": 1.88, "HSE06": 1.97, "DD-PBE0": 2.63, "HISS": 2.91, "HSE06, relaxed": 2.07}, "standard_deviation": {"r²SCAN": 0.29, "HSE06": 0.33, "DD-PBE0": 0.33, "HISS": 0.39, "HSE06, relaxed": 0.35}, "least": {"r²SCAN": 1.45, "HSE06": 1.5, "DD-PBE0": 2.16, "HISS": 2.39, "HSE06, relaxed": 1.56}, "most": {"r²SCAN": 2.35, "HSE06": 2.49, "DD-PBE0": 3.16, "HISS": 3.5, "HSE06, relaxed": 2.6}}, "the formation energy at charge 0, in eV": {"sites": 7, "mean": {"r²SCAN": 4.07, "HSE06": 3.88, "DD-PBE0": 3.88, "HISS": 4.05, "HSE06, relaxed": 3.87}, "standard_deviation": {"r²SCAN": 0.41, "HSE06": 0.41, "DD-PBE0": 0.41, "HISS": 0.44, "HSE06, relaxed": 0.41}, "least": {"r²SCAN": 3.26, "HSE06": 3.04, "DD-PBE0": 3.04, "HISS": 3.16, "HSE06, relaxed": 3.02}, "most": {"r²SCAN": 4.5, "HSE06": 4.25, "DD-PBE0": 4.26, "HISS": 4.45, "HSE06, relaxed": 4.26}}, "the energy of filling the same site's vacancy from H₂, from charge +2 to 0, for each H and with electrons at the conduction edge, in eV": {"sites": 5, "mean": {"r²SCAN": 0.77, "HSE06": 0.64, "DD-PBE0": 0.3, "HISS": 0.2, "HSE06, relaxed": 0.59}, "standard_deviation": {"r²SCAN": 0.35, "HSE06": 0.33, "DD-PBE0": 0.33, "HISS": 0.33, "HSE06, relaxed": 0.33}, "least": {"r²SCAN": 0.22, "HSE06": 0.12, "DD-PBE0": -0.22, "HISS": -0.31, "HSE06, relaxed": 0.09}, "most": {"r²SCAN": 1.05, "HSE06": 0.94, "DD-PBE0": 0.6, "HISS": 0.57, "HSE06, relaxed": 0.9}}, "the barrier of the lowest hop found at charge 0 (H moves among the metals), in eV": {"sites": 7, "mean": {"r²SCAN": 0.83, "HSE06": 0.9, "DD-PBE0": 0.91, "HISS": 1.03, "HSE06, relaxed": 0.91}, "standard_deviation": {"r²SCAN": 0.29, "HSE06": 0.29, "DD-PBE0": 0.29, "HISS": 0.3, "HSE06, relaxed": 0.3}, "least": {"r²SCAN": 0.52, "HSE06": 0.52, "DD-PBE0": 0.52, "HISS": 0.56, "HSE06, relaxed": 0.54}, "most": {"r²SCAN": 1.31, "HSE06": 1.37, "DD-PBE0": 1.38, "HISS": 1.49, "HSE06, relaxed": 1.39}, "note": "In r²SCAN the defect would probably ionise first at 1 of them."}, "log10 of the rate per second of the lowest hop found at charge 0 (H moves among the metals), at 100 °C": {"sites": 7, "mean": {"r²SCAN": 1.8, "HSE06": 0.9, "DD-PBE0": 0.8, "HISS": -0.8, "HSE06, relaxed": 0.8}, "standard_deviation": {"r²SCAN": 4.3, "HSE06": 4.0, "DD-PBE0": 4.0, "HISS": 3.9, "HSE06, relaxed": 4.1}}, "log10 of the rate per second of the lowest hop found at charge 0 (H moves among the metals), at 250 °C": {"sites": 7, "mean": {"r²SCAN": 5.0, "HSE06": 4.3, "DD-PBE0": 4.3, "HISS": 3.1, "HSE06, relaxed": 4.3}, "standard_deviation": {"r²SCAN": 3.1, "HSE06": 2.9, "DD-PBE0": 2.9, "HISS": 2.7, "HSE06, relaxed": 3.0}}, "log10 of the rate per second of the lowest hop found at charge 0 (H moves among the metals), at 400 °C": {"sites": 7, "mean": {"r²SCAN": 6.7, "HSE06": 6.2, "DD-PBE0": 6.2, "HISS": 5.3, "HSE06, relaxed": 6.2}, "standard_deviation": {"r²SCAN": 2.4, "HSE06": 2.3, "DD-PBE0": 2.3, "HISS": 2.1, "HSE06, relaxed": 2.3}}}